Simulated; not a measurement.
{"formula": "Zn4Se3S", "space_group": "P-43m", "property": "self-trapping of a carrier as a small polaron", "of": {"carrier": "hole"}, "method": {"name": "r²SCAN supercell at one k-point, searched from several distortions in PBEsol, with the carrier's self-interaction avoided by taking its energy from an orbital of the distorted, neutral cell and its forces from a run with a twentieth of it, and corrected for the cell's size", "program": "VASP 6.6.1, with our DFT code for the permittivities, and pydefect 0.10.1 for the correction", "known_error": "In 34 cases in oxides and halides, of which only three were free holes, it agreed with measurement on whether a carrier traps itself."}, "notes": ["The remaining notes are on the crystal's structure and ground state.", "The gap in r²SCAN is typically 20 to 30% too narrow, by our tests."], "values": {"trapping_energy_eV": 0.0}, "structure": {"cell": {"a": 5.597}, "sites": [["Zn", "4e", 0.2436, 0.2436, 0.2436], ["Se", "3c", 0, 0.5, 0.5], ["S", "1a", 0, 0, 0]], "relaxed_in": "r²SCAN", "starting_structure": "an ordered model of a disordered alloy, made by putting other elements into a structure from the Materials Project or the Crystallography Open Database and relaxing it with the learned potential PET-OMat"}, "ground_state": {"method": "r²SCAN", "program": "our DFT code", "energy_above_hull_meV_per_atom": 7, "magnetic_order": "none"}, "notes_on_the_results": {"notes": ["The supercell has 48 atoms, and its images lie 9.7 Å apart. In that cell, at one mean-value k-point, away from Γ, VASP relaxed four starting distortions with PBEsol, in which none bound the hole, and then the likeliest of them with r²SCAN. In r²SCAN, at that k-point, the undistorted cell's highest filled orbital is 66% on Se, 24% on Zn and 11% on S, counting only what lies within spheres about the atoms.", "No self-trapped hole was found. Held on a single Se (one with 4 Zn neighbours), it costs 0.54 eV more than a free hole at the valence-band top, and is on the verge of spreading out. So the trapping energy is given as 0. A large polaron, wider than the cell, isn't ruled out.", "A starting distortion around a single atom was calculated for Se, Zn and S. The valence-band top is mixed with Zn's 3d levels, which r²SCAN puts too high. That favours a free hole, so a hole that would trap itself may have been missed."]}, "run_times": {"this_property": ["Our DFT code, r²SCAN single point (8 atoms, 54 k-points): 5 s on 4 vCPUs (AMD EPYC).", "Our DFT code, r²SCAN DFPT Γ-point phonons, permittivity and Born charges with their ground state (8 atoms, 5×5×5 k-mesh, 5×5×5 k-mesh for the density and further k-points of its own for the field's response): 20 s on 16 vCPUs (AMD EPYC).", "pydefect, finite-size charge corrections: 2 s on 4 vCPUs (AMD EPYC)."]}}